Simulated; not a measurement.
{"formula": "LaMn4O(BO3)3", "space_group": "Cm", "property": "altermagnetism and spin splitting", "method": {"name": "r²SCAN+U (U = 1.7 eV on Mn)", "program": "dft", "known_error": "Its classing of a given order agreed with a second analysis for all 137 antiferromagnets in our tests, and r²SCAN overstated the largest splitting by 40% in the one metal that we set against photoemission (Yang et al., arXiv:2405.12575)."}, "notes": ["The remaining notes are on the crystal's structure and ground state.", "In our tests on oxides of divalent Mn or Ni, the gap in r²SCAN with a U was mostly too narrow, by up to 1.8 eV.", "r²SCAN+U can choose the wrong magnetic order, or give one to a crystal that really has none."], "structure": {"cell": {"a": 7.816, "b": 15.512, "c": 3.447, "beta": 100.25}, "sites": [["La", "2a", -0.0022, 0, -0.0017], ["Mn", "4b", 0.1557, 0.3845, 0.3476], ["Mn", "4b", 0.2968, 0.1783, 0.6775], ["B", "2a", 0.3994, 0, 0.7248], ["B", "4b", 0.4762, 0.3011, 0.1058], ["O", "2a", 0.2223, 0, 0.6032], ["O", "2a", 0.799, 0, 0.4152], ["O", "4b", 0.129, 0.1532, 0.1115], ["O", "4b", 0.3212, 0.3353, 0.9133], ["O", "4b", 0.478, 0.2235, 0.2974], ["O", "4b", 0.4852, 0.0776, 0.7835]], "relaxed_in": "r²SCAN+U (U = 1.7 eV on Mn)", "starting_structure": "a calculated one from the Open Quantum Materials Database"}, "values": {"is_altermagnet": true, "largest_spin_moment_within_a_sphere_μB": 4.24, "wave_type": "d", "mean_splitting_in_the_top_1_eV_of_filled_states_eV": 0.019, "mean_splitting_in_the_bottom_1_eV_of_empty_states_eV": 0.025, "largest_splitting_in_those_filled_states_eV": 0.162, "is_clearly_below_other_sorts_of_order": true, "best_other_order_less_best_altermagnet_meV_per_magnetic_atom": 1.8}, "ground_state": {"method": "r²SCAN+U", "program": "dft", "energy_above_hull_meV_per_atom": 40, "magnetic_order": "antiferromagnetic"}, "notes_on_the_results": {"notes": ["In the calculated order, spins are parallel out to 3.45 Å, and opposed in all of the Mn1–Mn2 pairs at 3.51 Å and in all of the Mn1–Mn1 pairs at 3.58 Å. An element's sites are numbered as they come in the structure. The real crystal's pattern can be another.", "It is an altermagnet, of d-wave type. No translation or inversion takes one spin's atoms to the other's, but a mirror does. So the two spins' bands are split, with a sign that changes across two surfaces through Γ. Of the orders that were searched, the best that isn't an altermagnet lies 3 meV per Mn higher. That compares the best order of each sort on the structure and k-points of the search's rougher runs, and so leaves out what each gains by relaxing. An order that alternates from cell to cell is no altermagnet. For each of the 5 distinct ways to double the cell, the one that is most like this order was also run, with no atom moved from this order's own relaxed structure. The lowest of those, which alternates across the (110) planes, lies 1.8 meV per Mn higher. The energy that is given for the best other order counts the lowest of the doubled cells too.", "The splittings leave out spin–orbit coupling, and are between each band and the same band of the other spin at its k-point. A mean splitting is over a mesh of 1,009 k-points that is skewed to keep off the planes where symmetry allows no splitting. The largest splitting found in the top 1 eV of the filled states is 0.16 eV, between −0.25 and −0.09 eV from the valence top, at the zone-boundary point k = (0.5, 0.5, 0). Bands are paired in order of energy, which understates a splitting where they cross. Here k is in the reciprocal axes of the conventional cell."]}, "run_times": {"this_property": ["r²SCAN+U single point with band energies (18 atoms, 192 k-points, bands at 504 k-points, spin-polarised): 88 s on 16 vCPUs (AMD EPYC).", "r²SCAN+U single point, 6 runs (spin-polarised): from 21 s (18 atoms, 120 k-points) to 37 s (36 atoms, 60 k-points) on 16 vCPUs (AMD EPYC), summing to 2.9 min.", "Together these used 70 vCPU-minutes."]}}